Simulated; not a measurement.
{"formula": "Tm2O2Se", "space_group": "P-3m1", "property": "relaxed structure and formation energy", "method": {"name": "r²SCAN", "program": "our DFT code", "known_error": "On compounds of trivalent lanthanides with 4f in the core in our tests, it missed measured volumes by 1.5% and five formation enthalpies by 0.1 eV per atom on average. Its competing phases and elements may have used any of our builds. Put on one zero, their energies agreed within 0.13 meV per atom in nine of ten, but about one magnetic run in fifty ended in another state."}, "notes": ["A learned potential took the relaxation's first steps, and DFT finished it. No distortion of lower symmetry was looked for, except any that an order of spins or orbitals brings, so the crystal may be unstable against one.", "The hull is built from a list of measured and predicted phases of these elements, in the same method. Most of those were relaxed by a learned potential and then loosely by DFT, which in a few left the potential's cell as it was.", "The relaxed crystal is itself among the listed phases, one from the Materials Project.", "Tm is calculated as trivalent, with its 4f electrons held in the core, so their moment and levels are left out. Its PAW file is pslibrary's, regenerated with an added f projector that was set by agreement with VASP.", "Holding 4f in the core leaves false steps in formation energy from one lanthanide to the next. In our tests against measurement, and relative to La₂O₃, the sesquioxides in plain r²SCAN are bound too weakly by 0.4 eV for each Pr, 0.25 for Nd and 0.1 for Sm, and too strongly by up to 0.1 for Tb to Er and 0.2 for Tm. Gd's and Lu's, with 4f in the valence, are 0.15 and 0.2 too weak on that scale. The steps are smaller in alloys. The energy above the hull mostly cancels these steps. A frozen 4f shell overstates the lanthanides' contraction. In our r²SCAN tests against measured cells, insulators' volumes were typically 2% too large with Pr or Nd and 1 to 2% too small with Dy to Tm, against 0.5% too large with Y, La or Lu. Tm's empty 4f level may really lie below the conduction band, and narrow the gap.", "The gap in r²SCAN is usually too narrow, unless a real 4f level lies inside it."], "caution": "Some of these results are doubtful; see the notes after them.", "values": {"formation_energy_eV_per_atom": -3.498, "energy_above_hull_meV_per_atom": 0, "band_gap_eV": 2.56, "gap_is_direct": false, "least_direct_gap_eV": 2.67, "density_g_per_cm3": 9.12, "volume_Å3_per_atom": 16.34, "magnetic_order_without_4f_moments": "none", "dimensions_of_bonding": 3, "is_polar": false, "nearest_neighbours_Å": {"Tm–O": 2.23, "Tm–Se": 2.92}, "neighbours": {"Tm": "4 O (1 at 2.23 and 3 at 2.24 Å) and 3 Se at 2.92 Å", "O": "4 Tm (1 at 2.23 and 3 at 2.24 Å)", "Se": "6 Tm at 2.92 Å"}, "shortest_distances_of_other_pairs_Å": {"Tm–Tm": 3.53}, "lowest_mixture_of_other_formulas": [{"formula": "Tm2O3", "space_group": "Ia-3", "share_of_atoms": 0.5, "formation_energy_eV_per_atom": -4.015, "structure_is_from": "the Materials Project"}, {"formula": "Tm2OSe2", "space_group": "Pnma", "share_of_atoms": 0.5, "formation_energy_eV_per_atom": -2.819, "structure_is_by_analogy": true}], "energy_above_that_mixture_meV_per_atom": -82}, "structure": {"cell": {"a": 3.754, "c": 6.691}, "sites": [["Tm", "2d", "1/3", "2/3", 0.2923], ["O", "2d", "1/3", "2/3", 0.6252], ["Se", "1a", 0, 0, 0]], "relaxed_in": "r²SCAN", "before_relaxation": {"source": "a calculated one from the Materials Project", "space_group": "P-3m1", "cell": {"a": 3.755, "c": 6.699}, "sites": [["Tm", "2d", "1/3", "2/3", 0.2924], ["O", "2d", "1/3", "2/3", 0.6252], ["Se", "1a", 0, 0, 0]]}}, "notes_on_the_results": {"notes": ["Through its 4 O and 3 Se, Tm shares edges with 12 Tm, and corners with 3 Tm.", "The formation energy is relative to hcp Tm (taken without spin, though weak 5d moments would lower that metal by about 25 meV per atom in r²SCAN with 4f frozen), O₂ molecules and trigonal Se.", "Another structure of this formula, one built by analogy with a form of Tm₂O₂Te, in space group P6_3/mmc, lies 2 meV per atom below the crystal, which counts as a tie, and has nearly the same volume.", "No moments survive from a start with parallel spins.", "The band gap is indirect, from A to K. The least direct gap lies at Γ."]}, "run_times": {"relaxation_and_ground_state": ["The learned potential PET-OMat, first guess at the structure, which DFT may not use (5 atoms): 8 s on 4 vCPUs (AMD EPYC).", "Our DFT code, r²SCAN single point, 2 runs (5 atoms): 11 s (576 k-points) and 12 s (144 k-points, spin-polarised) on 4 vCPUs (Intel Xeon).", "Our DFT code, r²SCAN relaxation (5 atoms, 144 k-points, 7 steps): 12 s on 4 vCPUs (Intel Xeon).", "Our DFT code, r²SCAN single point with band energies, 2 runs (5 atoms, 144 k-points): 9 s (bands at 111 k-points) and 10 s (bands at 20 k-points) on 4 vCPUs (Intel Xeon).", "Together these used 4.1 vCPU-minutes."]}}